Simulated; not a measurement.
{"formula": "AgMnInTe3", "space_group": "Cm", "property": "Raman spectrum", "method": {"name": "harmonic modes at Γ, from force constants by displacements in r²SCAN+rVV10, and Born charges and Raman tensors by perturbation theory in PBEsol, with Placzek's formula for a powder's areas at 532 nm and 300 K, off resonance", "program": "The DFT code, with our own scripts for the modes, their symmetries and their areas", "known_error": "In our tests on 11 magnets with a gap, ten of them with a U, half of 62 measured Raman lines were met within 1.2%, and nine in ten within 3.8%."}, "notes": ["Strongest means of largest area. Widths aren't calculated, and a narrow line may stand taller.", "At third order the DFT code takes a magnet only in a GGA without a U, whose gap is usually far too narrow, and the response may then be several times too large.", "Only a few kinds of bond are examined in naming a mode's motion, so it may also stretch others.", "The magnetic order has less symmetry than the atoms, and the modes are averaged over its domains, so any splitting that it causes is left out.", "Scattering by magnons is left out.", "The values leave out spin–orbit coupling.", "The remaining notes are on the crystal's structure and ground state.", "Without a U, the gap in r²SCAN+rVV10 of a compound with moments on an open d shell can be several times too narrow.", "r²SCAN+rVV10 can choose the wrong magnetic order, or give one to a crystal that really has none."], "caution": "Some of these results are doubtful; see the notes after them.", "values": {"lines_allowed_by_symmetry": 15, "strongest_line_cm-1": null, "strongest_line_percent_of_area": null, "strongest_line_efficiency_1e-9_per_cm_per_sr": null, "total_efficiency_1e-9_per_cm_per_sr": null, "lines": [{"frequency_cm-1": 28, "symmetry": "A″", "area_percent_of_strongest": null, "kinetic_energy_and_motion": "Te 48%, Ag 37%"}, {"frequency_cm-1": 44, "symmetry": "A″", "area_percent_of_strongest": null, "kinetic_energy_and_motion": "Te 55%, In 28%, Mn 17%"}, {"frequency_cm-1": 51, "symmetry": "A′", "area_percent_of_strongest": null, "kinetic_energy_and_motion": "Ag 39%, Te 38%, In 15%"}, {"frequency_cm-1": 56, "symmetry": "A′", "area_percent_of_strongest": null, "kinetic_energy_and_motion": "Te 43%, Ag 27%, In 19%"}, {"frequency_cm-1": 106, "symmetry": "A′", "area_percent_of_strongest": null, "kinetic_energy_and_motion": "Te 66%, Ag 21%"}, {"frequency_cm-1": 112, "symmetry": "A′", "area_percent_of_strongest": null, "kinetic_energy_and_motion": "Ag 40%, Te 40%"}, {"frequency_cm-1": 120, "symmetry": "A′", "area_percent_of_strongest": null, "kinetic_energy_and_motion": "Te 62%, Ag 34%"}, {"frequency_cm-1": 129, "symmetry": "A′", "area_percent_of_strongest": null, "kinetic_energy_and_motion": "Te 94%"}, {"frequency_cm-1": 136, "symmetry": "A″", "area_percent_of_strongest": null, "kinetic_energy_and_motion": "Te 52%, Ag 45%"}, {"frequency_cm-1": 148, "symmetry": "A″", "area_percent_of_strongest": null, "kinetic_energy_and_motion": "Te 55%, In 44%; stretches In–Te"}, {"frequency_cm-1": 166, "symmetry": "A′", "area_percent_of_strongest": null, "kinetic_energy_and_motion": "In 54%, Te 38%; stretches In–Te"}, {"frequency_cm-1": 178, "symmetry": "A′", "area_percent_of_strongest": null, "kinetic_energy_and_motion": "In 52%, Te 40%; stretches In–Te"}, {"frequency_cm-1": 182, "symmetry": "A′", "area_percent_of_strongest": null, "kinetic_energy_and_motion": "Mn 61%, Te 35%; stretches Mn–Te"}, {"frequency_cm-1": 194, "symmetry": "A″", "area_percent_of_strongest": null, "kinetic_energy_and_motion": "Mn 68%, Te 32%; stretches Mn–Te"}, {"frequency_cm-1": 201, "symmetry": "A′", "area_percent_of_strongest": null, "kinetic_energy_and_motion": "Mn 70%, Te 29%; stretches Mn–Te"}], "optical_modes_by_where_symmetry_allows_them": {"Raman and infrared": "10A′ + 5A″"}, "mean_electronic_permittivity_in_PBEsol": null}, "structure": {"cell": {"a": 14.939, "b": 4.511, "c": 6.404, "beta": 115.21}, "sites": [["Ag", "2a", 0, 0, 0], ["Mn", "2a", 0.3362, 0, 0.3369], ["In", "2a", 0.6657, 0, 0.6827], ["Te", "2a", 0.17, 0, 0.4168], ["Te", "2a", 0.4946, 0, 0.7472], ["Te", "2a", 0.8357, 0, 0.1008]], "relaxed_in": "r²SCAN+rVV10", "starting_structure": "a calculated one, made by putting other elements into a structure from the Materials Project or the Crystallography Open Database and relaxing it with the learned potential PET-OMat"}, "ground_state": {"method": "r²SCAN+rVV10", "program": "dft", "energy_above_hull_meV_per_atom": 21, "magnetic_order": "antiferromagnetic"}, "notes_on_the_results": {"notes": ["Those differ slightly, which adds to the error of any difference between the runs, and can by itself fail a check.", "The program's own bound on the numerical error of the Raman tensors, in PBEsol, stayed over a quarter of their largest entry on the meshes that were tried. So the lines' areas, the permittivity and any longitudinal frequency are unsettled, and nothing that rests on them counts as a value.", "Its lines under 50 cm⁻¹ aren't counted among the strongest, in the shares or in the efficiencies. They lie close to the laser's own line, and their areas go nearly as the inverse square of an unsure frequency. As calculated, and in percent of the strongest line above 50 cm⁻¹, those areas are 11 at 28 and 12 at 44 cm⁻¹.", "By the unsettled areas, the line of largest area above 50 cm⁻¹, at 129 cm⁻¹ and of symmetry A′, has an efficiency of 30134 × 10⁻⁹ per cm and steradian, and 57% of the area of all the transverse lines above 50 cm⁻¹. Together, they have 52537 × 10⁻⁹ per cm and steradian.", "In the vibration at 129 cm⁻¹, with the largest move of an atom taken as 0.1 Å, the first-order changes of length include +0.04 Å for Mn–Te (2.68 to 2.74 Å long), −0.06 Å for In–Te (2.76 to 2.84 Å long) and −0.04 to +0.10 Å for Ag–Te (2.76 to 2.79 Å long, and changing most at 2.79).", "For the three strongest lines above 50 cm⁻¹ by the unsettled areas, the sites with at least 15% of the kinetic energy are: Te1 (47%), Te3 (29%) and Te2 (18%) in the A′ line at 129 cm⁻¹; Ag (27%), Te1 (20%) and In (19%) in the A′ line at 56 cm⁻¹; In (54%) and Te3 (30%) in the A′ line at 166 cm⁻¹. An element's sites are numbered in the structure's order.", "The Raman tensors hadn't settled with the k-points and the real-space grids. The DFT code bounds their error by 103% of the largest entry, and a strength goes as their square.", "With a least direct gap of only 0.58 eV in PBEsol, the Raman strengths are rough, and in our test a gap of 1.2 eV gave ZnO the wrong strongest line. They grow fast as a gap narrows, so any error in the gap shows in them, and a laser of 2.33 eV that is near the real gap, or above it, gives other strengths, by resonance.", "Polar modes are given at their transverse frequencies, with only the Raman area that is scattered within about 15 cm⁻¹ of those. Their longitudinal and oblique waves scatter at other frequencies, up to 208 cm⁻¹, and are left out of the lines, the total and the shares.", "A separate calculation of its harmonic spectrum, by frozen waves, found no imaginary mode at its own wavevectors."]}, "run_times": {"this_property": ["r²SCAN+rVV10 finite-difference Γ-point phonons with their ground state, 2 runs (12 atoms, spin-polarised): 8.1 min (60 k-points) and 54 min (280 k-points) on 16 vCPUs.", "PBEsol single point (12 atoms, 24 k-points, spin-polarised): 27 s on 4 vCPUs (Intel Xeon).", "PBEsol single point, 2 runs (12 atoms, spin-polarised): 13 s (60 k-points) and 20 s (100 k-points) on 16 vCPUs (Intel Xeon).", "PBEsol DFPT Raman tensors and χ⁽²⁾ with their ground state, 2 runs (12 atoms, spin-polarised): 1.8 h (36 k-points, 288-point k-mesh for the field's response in a reduced basis) and 5.2 h (80 k-points, 800-point k-mesh for the field's response in a reduced basis) on 32 vCPUs (Intel Xeon).", "PBEsol DFPT Raman tensors and χ⁽²⁾ with their ground state, out of memory (12 atoms, 210 k-points, 1,680-point k-mesh for the field's response in a reduced basis, spin-polarised): 37 min on 32 vCPUs (Intel Xeon).", "PBEsol DFPT permittivity and Born charges with their ground state (12 atoms, 60 k-points, 288-point k-mesh for the field's response in a reduced basis, spin-polarised): 8.3 min on 16 vCPUs (Intel Xeon).", "PBEsol DFPT permittivity and Born charges with their ground state (12 atoms, 280 k-points, further k-points of its own for the field's response, spin-polarised): 12 min on 16 vCPUs (Intel Xeon).", "PBEsol single point with band energies, 2 runs (12 atoms, 100 k-points, spin-polarised): 42 s (bands at 44 k-points) and 86 s (bands at 197 k-points) on 16 vCPUs (Intel Xeon).", "Together these used 269 vCPU-hours."]}}